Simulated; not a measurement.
{"material": "amorphous B₀.₇Hf₀.₃O₁.₆₅ on GaN", "family": "amorphous insulators on GaN and silicon carbide", "design": {"channel": "GaN", "host": "B", "guest": "Hf", "share": 0.3, "nitrogen": 0}, "what": "one cell of amorphous B₀.₇Hf₀.₃O₁.₆₅", "formula": "Hf13B30O71", "method": "Quenched from the melt with the learned potential PET-MAD, which also gave the vibrations, and relaxed with its cell in r²SCAN (our DFT code). The gap with vibrations is from one snapshot, so its difference from the gap at rest is noisy. A gap is at Γ. It passes over one filled level for every 20 anions, and up to as many empty ones that are spread over fewer than ten atoms. The optical permittivity is from r²SCAN in VASP.", "check_against_measurements": {"summary": "Barriers for holes were compared with 18 photoemission values from three groups, mostly of simple oxides on GaN. A change of insulator within one group's values was 0.63 eV off, against 1.03 eV for predicting no change, but among the metal oxides alone it was hardly better than predicting no change. Barriers for electrons failed the same check (1.6 eV off, no better than no change), and oxynitrides, the interface's own dipole and the other properties are unchecked.", "properties": {"barrier for holes": {"bar": "missed, with an error in a change of 0.63 eV, where 0.5 was allowed and predicting no change gives 1.03", "least_change_taken_as_resolved": "0.65 eV"}}, "failed": {"barrier for electrons": "an error in a change of 1.63 eV, against a bar of 0.50 and 1.60 for predicting no change"}}, "caveats": ["The hybrid's gaps of these glasses can miss those of real films by about 2 eV either way. Silica's is 9.9 eV against a measured 8.9 (Afanas'ev and Stesmans, 2000), and MgO's barriers on GaN are 2.3 eV for holes and 0.1 for electrons, against a measured 1.2 and 2.8 (Supardan and colleagues, 2019)."], "caution": "Some of these results are doubtful; see the notes after them.", "quench_ps": 13.8, "partly_crystallised": false, "density_g_cm3": 3.807, "optical_permittivity_zz": 2.475, "gap_ev": {"r2scan": 5.376, "hse06": 6.599, "dielectric_dependent_pbe0": 8.99, "dielectric_dependent_pbe0_with_vibrations": 8.178}, "cations": {"B": {"anions_around": 3.033, "median_bond_angstrom": 1.367}, "Hf": {"anions_around": 6.0, "median_bond_angstrom": 2.071}}, "largest_force_left_ev_angstrom": 0.044, "structure_from_learned_potential": {"lattice_angstrom": [[11.891, 0.0, 0.0], [0.0, 11.891, 0.0], [0.0, 0.0, 11.891]], "sites_fractional": [["B", 0.4493, 0.2352, 0.3862], ["O", 0.8001, 0.2892, 0.9877], ["O", 0.6435, 0.6282, 0.0493], ["O", 0.575, 0.2207, 0.8738], ["O", 0.7014, 0.4426, 0.0797], ["O", 0.8681, 0.973, 0.2593], ["B", 0.8749, 0.7656, 0.1462], ["B", 0.8411, 0.0791, 0.3], ["O", 0.43, 0.0571, 0.1211], ["Hf", 0.6557, 0.6246, 0.2508], ["O", 0.4299, 0.6997, 0.8998], ["O", 0.1298, 0.7515, 0.9873], ["Hf", 0.4456, 0.6111, 0.0454], ["Hf", 0.7311, 0.7796, 0.9869], ["O", 0.1468, 0.2396, 0.9189], ["O", 0.728, 0.5733, 0.7011], ["O", 0.627, 0.083, 0.002], ["Hf", 0.1766, 0.4846, 0.1525], ["O", 0.7729, 0.9359, 0.0134], ["O", 0.6, 0.5616, 0.3986], ["B", 0.5359, 0.6263, 0.4754], ["B", 0.1719, 0.9558, 0.29], ["O", 0.4527, 0.2474, 0.1349], ["O", 0.2715, 0.4679, 0.2826], ["B", 0.6906, 0.5277, 0.005], ["B", 0.3988, 0.6566, 0.7972], ["O", 0.4231, 0.606, 0.4667], ["O", 0.5859, 0.6981, 0.5482], ["O", 0.7845, 0.2613, 0.4444], ["O", 0.9032, 0.1728, 0.3055], ["O", 0.5896, 0.7664, 0.3024], ["O", 0.2922, 0.1694, 0.0315], ["O", 0.6948, 0.8918, 0.6941], ["O", 0.6436, 0.9852, 0.1679], ["B", 0.6995, 0.0048, 0.7081], ["B", 0.4482, 0.457, 0.8408], ["O", 0.8792, 0.7166, 0.0433], ["O", 0.7674, 0.7728, 0.193], ["O", 0.7831, 0.8494, 0.4433], ["B", 0.3861, 0.1644, 0.0962], ["B", 0.0538, 0.6021, 0.2964], ["O", 0.2821, 0.5919, 0.0803], ["Hf", 0.5845, 0.1501, 0.1835], ["O", 0.0683, 0.5547, 0.9951], ["O", 0.0343, 0.6227, 0.4036], ["O", 0.8085, 0.5492, 0.2704], ["B", 0.9709, 0.921, 0.2397], ["B", 0.3255, 0.066, 0.3802], ["O", 0.2143, 0.3504, 0.0674], ["O", 0.3947, 0.9785, 0.4074], ["B", 0.7351, 0.3309, 0.0728], ["B", 0.0155, 0.5752, 0.7678], ["B", 0.011, 0.4679, 0.937], ["Hf", 0.0508, 0.7052, 0.544], ["O", 0.7265, 0.5194, 0.8972], ["B", 0.2482, 0.7667, 0.6845], ["O", 0.3518, 0.1769, 0.4019], ["O", 0.0039, 0.5085, 0.2424], ["B", 0.0748, 0.6626, 0.9417], ["B", 0.6641, 0.972, 0.0455], ["B", 0.8808, 0.8234, 0.4937], ["O", 0.2151, 0.852, 0.281], ["B", 0.6249, 0.1175, 0.8901], ["O", 0.1326, 0.6462, 0.2271], ["O", 0.5449, 0.1789, 0.3466], ["O", 0.1871, 0.8337, 0.7549], ["O", 0.0912, 0.0489, 0.8864], ["O", 0.7316, 0.0773, 0.3349], ["O", 0.5889, 0.976, 0.4504], ["O", 0.8725, 0.7437, 0.583], ["O", 0.0221, 0.5838, 0.6575], ["O", 0.9757, 0.3797, 0.9993], ["O", 0.7372, 0.0735, 0.6243], ["O", 0.5027, 0.5534, 0.2014], ["O", 0.9552, 0.1926, 0.9167], ["O", 0.7259, 0.7132, 0.8317], ["B", 0.4799, 0.9902, 0.4842], ["O", 0.5856, 0.8765, 0.0068], ["Hf", 0.7132, 0.7362, 0.6427], ["Hf", 0.4169, 0.9161, 0.0265], ["Hf", 0.6867, 0.897, 0.3151], ["O", 0.5433, 0.2027, 0.5725], ["O", 0.6651, 0.0482, 0.8106], ["O", 0.8891, 0.3661, 0.3074], ["Hf", 0.6739, 0.1431, 0.4892], ["O", 0.7006, 0.2621, 0.1557], ["O", 0.3477, 0.7187, 0.7164], ["O", 0.9875, 0.8489, 0.4687], ["O", 0.9942, 0.4751, 0.8246], ["O", 0.4416, 0.1612, 0.7386], ["O", 0.0327, 0.6695, 0.8355], ["O", 0.2422, 0.9122, 0.0615], ["B", 0.7271, 0.5959, 0.8098], ["B", 0.9118, 0.2866, 0.9648], ["O", 0.204, 0.744, 0.581], ["O", 0.3975, 0.7697, 0.1156], ["Hf", 0.2276, 0.7637, 0.1406], ["O", 0.0631, 0.9812, 0.2579], ["B", 0.0661, 0.1578, 0.9058], ["O", 0.3512, 0.9504, 0.8823], ["B", 0.8548, 0.2689, 0.3561], ["B", 0.2195, 0.2552, 0.006], ["Hf", 0.4235, 0.4944, 0.3439], ["B", 0.8921, 0.4745, 0.2769], ["O", 0.4525, 0.0259, 0.5917], ["O", 0.4185, 0.5446, 0.7708], ["O", 0.447, 0.3523, 0.793], ["O", 0.2265, 0.0495, 0.3275], ["B", 0.4779, 0.1312, 0.6345], ["O", 0.4551, 0.3469, 0.4009], ["O", 0.9686, 0.8151, 0.1938], ["Hf", 0.1907, 0.9168, 0.8961], ["B", 0.4889, 0.2468, 0.8012], ["O", 0.4704, 0.4755, 0.9518]]}, "structure_after_r2scan": {"lattice_angstrom": [[12.085, 0.106, -0.257], [0.106, 11.793, -0.162], [-0.257, -0.162, 11.581]], "sites_fractional": [["B", 0.4619, 0.233, 0.3885], ["O", 0.7913, 0.2762, 0.9999], ["O", 0.6388, 0.6325, 0.0496], ["O", 0.5703, 0.2327, 0.8821], ["O", 0.7053, 0.4498, 0.0762], ["O", 0.8717, 0.9672, 0.2646], ["B", 0.8753, 0.7628, 0.1471], ["B", 0.8495, 0.0705, 0.3196], ["O", 0.4239, 0.0467, 0.0974], ["Hf", 0.6641, 0.6195, 0.2548], ["O", 0.434, 0.7145, 0.91], ["O", 0.1179, 0.7418, 0.9844], ["Hf", 0.4414, 0.6075, 0.0544], ["Hf", 0.7206, 0.7827, 0.9902], ["O", 0.1221, 0.2268, 0.9112], ["O", 0.769, 0.5872, 0.6984], ["O", 0.6232, 0.0899, 0.0096], ["Hf", 0.1796, 0.4807, 0.1531], ["O", 0.7642, 0.9382, 0.0233], ["O", 0.6119, 0.5633, 0.4059], ["B", 0.5496, 0.6298, 0.485], ["B", 0.1723, 0.9607, 0.2888], ["O", 0.4233, 0.2392, 0.1347], ["O", 0.2843, 0.4678, 0.2825], ["B", 0.6888, 0.534, 0.9998], ["B", 0.4068, 0.6723, 0.7993], ["O", 0.4386, 0.6073, 0.4768], ["O", 0.5983, 0.7053, 0.5595], ["O", 0.7784, 0.274, 0.4377], ["O", 0.8935, 0.1714, 0.3021], ["O", 0.5979, 0.7642, 0.3029], ["O", 0.268, 0.1527, 0.0261], ["O", 0.7184, 0.9086, 0.6986], ["O", 0.6461, 0.9973, 0.1839], ["B", 0.712, 0.0219, 0.7164], ["B", 0.4535, 0.467, 0.831], ["O", 0.8708, 0.7148, 0.0391], ["O", 0.7731, 0.7712, 0.1991], ["O", 0.785, 0.8256, 0.4638], ["B", 0.366, 0.1499, 0.0873], ["B", 0.0589, 0.6046, 0.3003], ["O", 0.2801, 0.5846, 0.0755], ["Hf", 0.5666, 0.1575, 0.1721], ["O", 0.059, 0.5447, 0.9909], ["O", 0.0412, 0.6358, 0.4077], ["O", 0.8181, 0.5501, 0.2771], ["B", 0.9733, 0.9181, 0.2427], ["B", 0.3331, 0.0686, 0.3711], ["O", 0.1976, 0.3403, 0.0636], ["O", 0.4029, 0.9793, 0.3948], ["B", 0.7256, 0.3333, 0.0755], ["B", 0.0138, 0.5676, 0.7565], ["B", 0.0028, 0.4576, 0.9244], ["Hf", 0.0678, 0.7188, 0.5555], ["O", 0.7235, 0.5265, 0.8898], ["B", 0.2549, 0.7634, 0.6695], ["O", 0.3636, 0.1793, 0.3944], ["O", 0.0099, 0.5066, 0.2483], ["B", 0.0583, 0.6531, 0.9393], ["B", 0.659, 0.9771, 0.0566], ["B", 0.8922, 0.8259, 0.5091], ["O", 0.2153, 0.8553, 0.2803], ["B", 0.6223, 0.1285, 0.8974], ["O", 0.1348, 0.6434, 0.2275], ["O", 0.5557, 0.1746, 0.3457], ["O", 0.1648, 0.8044, 0.7323], ["O", 0.0694, 0.0331, 0.8749], ["O", 0.7645, 0.0544, 0.3887], ["O", 0.5936, 0.9755, 0.4551], ["O", 0.9025, 0.7661, 0.6131], ["O", 0.0435, 0.5807, 0.6492], ["O", 0.9562, 0.3757, 0.9842], ["O", 0.7478, 0.0964, 0.6392], ["O", 0.5089, 0.5477, 0.2047], ["O", 0.9351, 0.1799, 0.911], ["O", 0.7075, 0.7209, 0.8275], ["B", 0.4852, 0.9889, 0.4804], ["O", 0.5788, 0.8849, 0.0159], ["Hf", 0.7353, 0.7524, 0.6405], ["Hf", 0.4057, 0.8951, 0.0054], ["Hf", 0.6941, 0.8949, 0.3255], ["O", 0.5401, 0.2004, 0.575], ["O", 0.6645, 0.0609, 0.8164], ["O", 0.898, 0.3644, 0.3083], ["Hf", 0.6798, 0.1568, 0.4977], ["O", 0.6749, 0.2768, 0.1571], ["O", 0.3554, 0.7405, 0.7215], ["O", 0.9885, 0.8556, 0.468], ["O", 0.9969, 0.4638, 0.8077], ["O", 0.4409, 0.1646, 0.7404], ["O", 0.0078, 0.6621, 0.8328], ["O", 0.2359, 0.9008, 0.0492], ["B", 0.7343, 0.6048, 0.8039], ["B", 0.8961, 0.2782, 0.961], ["O", 0.2292, 0.7414, 0.5564], ["O", 0.392, 0.7661, 0.1219], ["Hf", 0.2246, 0.7596, 0.1404], ["O", 0.0623, 0.9835, 0.2606], ["B", 0.0436, 0.1439, 0.8969], ["O", 0.3229, 0.9338, 0.8627], ["B", 0.8517, 0.2722, 0.3534], ["B", 0.1974, 0.2419, 0.0011], ["Hf", 0.4344, 0.4938, 0.3499], ["B", 0.9015, 0.4742, 0.2816], ["O", 0.4527, 0.0239, 0.5894], ["O", 0.4278, 0.5609, 0.766], ["O", 0.4546, 0.3635, 0.7749], ["O", 0.2302, 0.0558, 0.3217], ["B", 0.4764, 0.1299, 0.6346], ["O", 0.4705, 0.3458, 0.4052], ["O", 0.9717, 0.8115, 0.1924], ["Hf", 0.1689, 0.899, 0.8838], ["B", 0.4891, 0.2559, 0.7985], ["O", 0.4713, 0.4787, 0.9472]]}, "notes_on_the_results": {"known_limit": "Against 12 measured cases on GaN and SiC, ten of this method's conduction edges were within about 0.8 eV, as often high as low. MgO's was about 3 eV too low, and that of an oxide of Al and Ti 1.5 eV too high. So a change in the barrier for electrons between insulators was no better than predicting none. "}, "run_times": ["r²SCAN and HSE06 on the channel's crystal in our DFT code (4 atoms): 11 s on 16 vCPUs (Intel Xeon).", "melt, quench and vibrations of the glass with PET-MAD, 6 runs (114 atoms): 2,106 to 2,471 s each on 4 vCPUs (AMD EPYC).", "r²SCAN relaxation of the glass in our DFT code, 6 runs (114 atoms): 298 to 547 s each on 16 vCPUs (AMD EPYC).", "levels of the glass in our DFT code, once with HSE06 and twice with dielectric-dependent PBE0, 6 runs (114 atoms): 301 to 802 s each on 16 vCPUs (AMD EPYC, Intel Xeon).", "melt and quench of the insulator on the channel with PET-MAD, 10 runs (299 atoms): 786 to 2,031 s each on 16 vCPUs (AMD EPYC, Intel Xeon).", "r²SCAN relaxation of the stack in our DFT code, 10 runs (389 atoms): 421 to 1,405 s each on 16 vCPUs (AMD EPYC, Intel Xeon)."]}